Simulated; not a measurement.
{"property": "binding energies and charge levels of a defect pair", "host": "β-Ga₂O₃", "formula": "Ga2O3", "space_group": "C2/m", "defect": "Zr on a site of Ga next to an interstitial O", "symbol": "Zr_Ga–O_i", "method": "The defects' values and the gaps are calculated by DFT, and not measured. The main ones are the hybrid HSE06's, with PBE0's and r²SCAN's beside them where those were obtained. The program is the DFT code, a plane-wave PAW code, at 420 eV, with one mean-value k-point in each supercell. In every functional the cell is held at r²SCAN's lattice, and the host's sites and the distances between them are r²SCAN's. At each charge r²SCAN relaxed many starts in the small cell (sites, bonds made or broken, spins and random moves), and the best of those in the main cell. HSE06 then relaxed the best few at the charges that might be stable, with further starts where a carrier might settle on one atom. PBE0, whose gap is wider, relaxed HSE06's lowest states again. Charged cells have Kumagai and Oba's correction (Phys. Rev. B 89, 195205), by our own code, with the static permittivity. Band edges are the perfect crystal's in the same functional, a hybrid's from a coarse mesh plus r²SCAN's change to a fine one, and they aren't shifted to the measured gap. As a check of the size, r²SCAN's lowest structures were relaxed again in the large cell. There is no spin–orbit coupling, dispersion term or vibrational energy. Each run's spin is collinear and fixed. Open shells with no net spin were tried only on dangling bonds in a covalent crystal, or where some moments had turned over by themselves. Holes on separate anions were mostly tried only with parallel spins, so their net spin is undecided.", "known_error": "Against 60 measured levels of pairs, most of them in Si and none a deep one in an oxide, this method's HSE06 missed by 0.09 eV on average and by at most 0.42, so close levels or spins may be in the wrong order, and 14 of the 60 came out metastable or at or beyond a band's edge. Against 18 measured binding energies HSE06 missed by 0.21 eV on average and by at most 0.74, nearly always binding too strongly. Other functionals' values weren't checked against measurements. Levels in wide-gap oxides and nitrides are probably less sure, since they move with the share of exact exchange. The large cell moved about 95% of r²SCAN's levels and bindings by 0.09 eV or less, though it tends to move a layered host's further. Searching 61 defects again, with three times the random moves, found a lower state in HSE06 for 5 of them, by 0.2 to 0.5 eV, and at 7 of 183 stable charges.", "definitions": "The two parts are nearest neighbours of their kinds of site, and an interstitial lies beside its partner or on an atom beside it. A binding energy is the separate parts' energy less the pair's, so it's positive where they attract. At a fixed charge the parts share it in the cheapest way that their counted states allow, which may leave a hole (h⁺) or an electron (e⁻) to the crystal. At a given Fermi level each has its own stable charge, and electrons come and go at that level. A neutral defect is the lowest of its neutral state and its charged ones with their carriers given to the crystal, at the band's edge or self-trapped. Each charge has the lowest sites, shape and spin that were found for it, so a level may join states on unlike sites. Levels are thermodynamic. Stable charges, structures and unlabelled values are HSE06's. A level at or just beyond an edge is of a localised state, and may lie inside the real gap, above all where HSE06's is too narrow. Another functional's values are for the same charges, from its own valence band, and may lie outside its own gap. They're left out where no such state was obtained in it, or its lowest isn't counted. A state isn't counted if a carrier has over 30% of its weight spread on the far half of the atoms, so shallow, hydrogen-like levels are missing, and such a donor or acceptor shows as charged across the gap. Nor is one in which the host breaks down at an extreme charge, by joining its anions with more holes than the parts bring or by further atoms leaving their sites, though most that have a milder charge's shape do count, as do most pairs with v_O at +2. Such states weren't searched in full. A state's energy is its cell's less the perfect cell's, with its electrons exchanged at the valence band's top and no reservoir for its atoms. Its nearest atoms are in Å from its middle. An atom's moment is the spin in its share of the cell, which can be a neighbour's dangling bond's. A small v is a vacancy.", "notes_with_values_in_HSE06_unless_they_name_another_method": ["Some of these results are doubtful; see the notes after them."], "band_gap_eV": {"HSE06": 4.18, "PBE0": 4.9, "r2SCAN": 3.03}, "binding_energies": {"at_fixed_charge": [{"reaction": "Zr_Ga(+1) + O_i(+1) → Zr_Ga–O_i(+2)", "binding_eV": {"HSE06": -0.13, "PBE0": -0.13, "r2SCAN": -0.07, "r2SCAN_in_the_large_cell": -0.07}}, {"reaction": "Zr_Ga(+1) + O_i(0) → Zr_Ga–O_i(+1)", "binding_eV": {"HSE06": 0.46, "PBE0": 0.45, "r2SCAN": 0.56, "r2SCAN_in_the_large_cell": 0.57}}, {"reaction": "Zr_Ga(+1) + O_i(-2) → Zr_Ga–O_i(-1)", "binding_eV": {"HSE06": 2.19, "PBE0": 2.19, "r2SCAN": 2.19, "r2SCAN_in_the_large_cell": 2.2}}], "by_fermi_level_in_HSE06": [{"fermi_level": "the host's own trapped hole's", "reaction": "Zr_Ga(+1) + O_i(+1) → Zr_Ga–O_i(+2)", "doubt": "Undecided, since in HSE06 it would move by -0.3 eV with the rearranged states that aren't counted.", "binding_eV": {"HSE06": -0.13}}, {"fermi_level": "mid-gap", "reaction": "Zr_Ga(+1) + O_i(0) → Zr_Ga–O_i(+1)", "binding_eV": {"HSE06": 0.46}}, {"fermi_level": "the conduction band's bottom", "reaction": "Zr_Ga(+1) + O_i(-2) → Zr_Ga–O_i(-1)", "binding_eV": {"HSE06": 2.19}}], "between_neutral_defects_in_HSE06": {"binding_eV": {"HSE06": 2.01}, "with_their_carriers_in_the_crystal": ["Zr_Ga(+1)"]}}, "stable_charges_in_HSE06": [2, 1, -1], "charge_transition_levels": [{"transition": "(+2/+1)", "above_valence_band_eV": {"HSE06": 0.86, "PBE0": 1.25, "r2SCAN": 0.01, "r2SCAN_in_the_large_cell": 0.01}, "below_conduction_band_in_HSE06_eV": 3.32}, {"transition": "(+1/-1)", "above_valence_band_eV": {"HSE06": 2.43, "PBE0": 2.82, "r2SCAN": 1.53, "r2SCAN_in_the_large_cell": 1.53}, "below_conduction_band_in_HSE06_eV": 1.76}], "levels_of_metastable_charges_between": [{"transition": "(+1/0)", "above_valence_band_eV": {"HSE06": 2.63, "r2SCAN": 1.58}, "below_conduction_band_in_HSE06_eV": 1.55}, {"transition": "(0/-1)", "above_valence_band_eV": {"HSE06": 2.22, "r2SCAN": 1.47}, "below_conduction_band_in_HSE06_eV": 1.96}], "parts_alone": {"Zr_Ga": {"stable_charges_in_HSE06": [1], "charge_transition_levels": []}, "O_i": {"stable_charges_in_HSE06": [1, 0, -2], "charge_transition_levels": [{"transition": "(+1/0)", "above_valence_band_eV": {"HSE06": 1.45, "PBE0": 1.84, "r2SCAN": 0.64, "r2SCAN_in_the_large_cell": 0.65}, "below_conduction_band_in_HSE06_eV": 2.73}, {"transition": "(0/-2)", "above_valence_band_eV": {"HSE06": 3.29, "PBE0": 3.69, "r2SCAN": 2.34, "r2SCAN_in_the_large_cell": 2.34}, "below_conduction_band_in_HSE06_eV": 0.89}], "levels_of_metastable_charges_between": [{"transition": "(0/-1)", "above_valence_band_eV": {"HSE06": 3.55, "PBE0": 3.94, "r2SCAN": 2.43, "r2SCAN_in_the_large_cell": 2.43}, "below_conduction_band_in_HSE06_eV": 0.64}, {"transition": "(-1/-2)", "above_valence_band_eV": {"HSE06": 3.04, "PBE0": 3.43, "r2SCAN": 2.25, "r2SCAN_in_the_large_cell": 2.26}, "below_conduction_band_in_HSE06_eV": 1.15}]}}, "states": [{"method": "HSE06", "charge": 2, "stable_for_fermi_levels_eV": [0.0, 0.86], "net_spin_μB": 1, "structure": "One O lies between the sites, with 1 O at 1.31 Å and 1 Zr at 2.34 Å. One Zr lies on a 6-fold site of Ga, with 7 O at 2.03 to 2.34 Å. Those two atoms are 2.34 Å apart. Its largest moments, in μB, are 0.59 on O and 0.27 on O.", "energy_eV": {"HSE06": -973.154}, "of_which_Kumagai_Oba_correction_eV": 0.867, "nearest_atoms": ["O 0.72 0.00 -0.92", "Zr -0.72 0.00 0.92", "O 2.03 0.00 -1.06", "O -0.59 1.73 -0.14", "O -0.58 -1.73 -0.14", "O -2.76 -0.01 0.72", "O 1.19 0.00 1.81", "O -0.93 1.53 2.50", "O -0.93 -1.53 2.50", "Ga -0.92 1.57 -1.98", "Ga -0.92 -1.58 -1.97", "Ga 2.73 0.00 0.84"], "next_state_found": {"method": "HSE06", "higher_by_eV": {"HSE06": 0.65}, "net_spin_μB": 1, "structure": "One O lies between the sites, with 1 O at 1.40 Å and 1 Zr at 2.11 Å. One Zr lies on a 6-fold site of Ga, with 7 O at 2.02 to 2.26 Å. Those two atoms are 2.11 Å apart. Its largest moments, in μB, are 0.63 on O and 0.25 on O."}}, {"method": "HSE06", "charge": 1, "stable_for_fermi_levels_eV": [0.86, 2.43], "net_spin_μB": 0, "structure": "One Zr lies on a 6-fold site of Ga, with 7 O at 2.03 to 2.20 Å. One O lies 0.92 Å from a 3-fold site of O, with 1 O at 1.46 Å, 1 Ga at 2.05 Å and 1 Zr at 2.11 Å. Those two atoms are 2.11 Å apart.", "energy_eV": {"HSE06": -972.29}, "of_which_Kumagai_Oba_correction_eV": 0.297, "nearest_atoms": ["O 0.50 0.53 -0.77", "Zr -0.50 -0.53 0.77", "O -0.67 1.29 -0.33", "O -0.17 -2.17 -0.38", "Ga -0.67 1.01 -2.37", "O -2.53 -0.53 0.48", "O 1.48 -0.54 1.54", "O -0.66 -2.05 2.26", "O -0.66 1.05 2.29", "O 2.42 -0.54 -1.58"], "next_state_found": {"method": "HSE06", "higher_by_eV": {"HSE06": 0.07}, "net_spin_μB": 0, "structure": "One O lies between the sites, with 1 O at 1.42 Å, 2 Ga at 2.20 Å and 1 Zr at 2.34 Å. One Zr lies on a 6-fold site of Ga, with 7 O at 2.02 to 2.34 Å. Those two atoms are 2.34 Å apart."}}, {"method": "HSE06", "charge": 0, "stable_for_fermi_levels_eV": null, "net_spin_μB": 1, "structure": "One O lies between the sites, with 2 Ga at 2.00 to 2.38 Å, 2 O at 2.04 to 2.19 Å and 1 Zr at 2.08 Å. One Zr lies on a 6-fold site of Ga, with 7 O at 2.05 to 2.24 Å. Those two atoms are 2.08 Å apart. Its largest moments, in μB, are 0.63 on O, 0.26 on O and 0.12 on O.", "energy_eV": {"HSE06": -969.657}, "of_which_Kumagai_Oba_correction_eV": 0}, {"method": "HSE06", "charge": -1, "stable_for_fermi_levels_eV": [2.43, 4.18], "net_spin_μB": 0, "structure": "One O lies between the sites, with 2 Ga at 1.90 Å, 1 Zr at 2.03 Å and 4 O at 2.28 to 2.45 Å. One Zr lies on a 6-fold site of Ga, with 7 O at 2.03 to 2.34 Å. Those two atoms are 2.03 Å apart.", "energy_eV": {"HSE06": -967.434}, "of_which_Kumagai_Oba_correction_eV": 0.006, "nearest_atoms": ["O -0.40 0.00 0.93", "Zr 0.40 0.00 -0.93", "Ga 0.55 1.43 1.73", "Ga 0.55 -1.44 1.74", "O 0.38 1.88 -0.10", "O 0.39 -1.88 -0.10", "O 2.50 0.00 -0.81", "O -1.49 0.00 -1.85", "O 0.65 -1.56 -2.65", "O 0.65 1.56 -2.65", "O -2.79 0.00 1.26", "O 1.73 0.00 2.14", "O -0.77 -1.55 3.10", "O -0.76 1.55 3.10"], "next_state_found": {"method": "HSE06", "higher_by_eV": {"HSE06": 0.15}, "net_spin_μB": 0, "structure": "One O lies between the sites, with 3 Ga at 1.90 to 2.10 Å, 1 Zr at 2.08 Å and 3 O at 2.32 to 2.46 Å. One Zr lies on a 6-fold site of Ga, with 7 O at 2.01 to 2.27 Å. One O lies between the sites, with 2 Ga at 1.98 to 2.02 Å, 1 Zr at 2.01 Å and 3 O at 2.32 to 2.52 Å. A 3-fold site of O is empty, 1.05 Å from the O, 1.81 Å from the Zr and 1.31 Å from the O."}}], "search": {"charges_tried": [-3, -2, -1, 0, 1, 2], "r2SCAN_relaxations_in_the_small_cell": 362, "r2SCAN_relaxations_in_the_main_cell": 32, "HSE06_relaxations": 25}, "host_crystal": {"lattice": "relaxed in r²SCAN", "primitive_cell_Å": ["0.0000 3.0389 0.0000", "-1.3883 0.0000 5.6397", "6.1273 -1.5195 0.0024"], "atoms_Å": ["Ga 0.7000 0.0000 1.6630", "Ga 4.0390 1.5195 3.9792", "Ga 3.9246 0.0000 1.0480", "Ga 0.8144 1.5195 4.5941", "O 1.1667 0.0000 3.4363", "O 3.5723 1.5195 2.2059", "O 2.0360 0.0000 0.3591", "O 2.7030 1.5195 5.2830", "O 5.0319 0.0000 4.2674", "O -0.2929 1.5195 1.3748"], "static_permittivity_in_r2SCAN_xx_yy_zz": [10.2, 10.4, 12.2], "supercells": {"small": {"atoms": 80, "nearest_image_Å": 9.5}, "main": {"atoms": 170, "nearest_image_Å": 12.6, "matrix": [[-2, -2, -1], [-4, 1, 0], [1, -1, -2]], "k_point": [0.23, -0.188, -0.083]}, "large": {"atoms": 340, "nearest_image_Å": 16.3}}}, "notes_on_the_results": {"notes_with_values_in_HSE06_unless_they_name_another_method": ["O_i(+2) has a state in which atoms of the host have joined or left their sites to take the further holes, which isn't counted. It would lie under the less positive charges for a Fermi level below 0.57 eV.", "In HSE06 the host traps a hole by itself, 0.24 eV from the band's edge, so a further one that a defect holds no more than 0.05 eV deeper isn't counted."]}, "run_times": ["search of many r²SCAN relaxations, four at a time, in the small cell, 10 runs (80 to 81 atoms): 786 to 1,727 s each on 16 vCPUs (AMD EPYC).", "r²SCAN relaxation, in the main cell, 33 runs: 52 to 312 s each on 8 vCPUs (AMD EPYC).", "HSE06 band edges, in the primitive cell (10 atoms): 16 s on 32 vCPUs (AMD EPYC).", "r²SCAN band edges, in the primitive cell, 2 runs (10 atoms): 4 to 44 s each on 32 vCPUs (AMD EPYC).", "HSE06 relaxation, in the main cell, 26 runs: 7 to 24 s each on one H100.", "r²SCAN relaxation, in the large cell: 58 s on 32 vCPUs (AMD EPYC).", "r²SCAN relaxation, in the large cell, 3 runs: 7 to 11 s each on one H100.", "PBE0 relaxation, in the main cell, 4 runs: 6 to 10 s each on one H100.", "PBE0 band edges, in the primitive cell (10 atoms): 13 s on 32 vCPUs (AMD EPYC)."]}